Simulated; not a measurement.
{"title": "Si₂H₆(g) → Si₂H₅* + H*, at two neighbouring rebonded atoms at a step's foot (bare Si and bare Si) on otherwise H-covered Si(001)-2×1 with rebonded SB steps", "sort": "dissociative adsorption", "process": "epitaxy on Si from the vapour, or its doping, pretreatment or contamination", "equation": "Si₂H₆(g) → Si₂H₅* + H*", "surface": "H-covered Si(001)-2×1 with rebonded SB steps: a strip of the top layer, three dimers long, that repeats every eight surface spacings. The steps cross its dimer rows, and the lower terrace's first atoms are bonded to their edges. Each dangling bond bears H, except at the reacting site. The site is two neighbouring rebonded atoms at a step's foot (Si and Si), which are bare. What it costs to uncover a site isn't counted. In the equation, * marks a group on the surface.", "molecules": ["disilane"], "series": [{"series": "dissociative adsorption, as the face changes (reaction: Si₂H₆(g) → Si₂H₅* + H*; crystal: Si; cover of the other sites: H)", "what_changes": "the face", "here": "(001)-2×1 with rebonded SB steps, at two neighbouring rebonded atoms at a step's foot (bare Si and bare Si)"}, {"series": "dissociative adsorption, as the reaction changes (crystal: Si; face: (001)-2×1 with rebonded SB steps; cover of the other sites: H; at two neighbouring rebonded atoms at a step's foot (bare Si and bare Si))", "what_changes": "the reaction", "here": "Si₂H₆(g) → Si₂H₅* + H*"}, {"series": "dissociative adsorption, as the cover of the other sites changes (reaction: Si₂H₆(g) → Si₂H₅* + H*; crystal: Si; face: (001)-2×1 with rebonded SB steps; at two neighbouring rebonded atoms at a step's foot (bare Si and bare Si))", "what_changes": "the cover of the other sites", "here": "H"}, {"series": "dissociative adsorption, as the site changes (reaction: Si₂H₆(g) → Si₂H₅* + H*; crystal: Si; face: (001)-2×1 with rebonded SB steps; cover of the other sites: H)", "what_changes": "the site", "here": "at two neighbouring rebonded atoms at a step's foot (bare Si and bare Si)"}, {"series": "dissociative adsorption, as the site's atoms change (reaction: Si₂H₆(g) → Si₂H₅* + H*; crystal: Si; face: (001)-2×1 with rebonded SB steps; cover of the other sites: H; site: two neighbouring rebonded atoms at a step's foot)", "what_changes": "the site's atoms", "here": "at two neighbouring rebonded atoms at a step's foot (bare Si and bare Si)"}], "method": {"slab": "The slab has 7 atomic layers, and was built at the bulk's r²SCAN+rVV10 lattice constants. Its lowest two layers are held, as is the underside's ending of H. The top's reconstruction and cover were chosen, and weren't tested against others. For this record DFT relaxed all but the 128 held atoms of the slab's 294 (Si₂₀₄H₉₀), in a periodic cell of 15.37 by 30.75 Å at 90° (4.73 nm²) that is 25 Å high.", "dft": "Plane-wave PAW DFT in our DFT code, with a cutoff of 510 eV (around which the plane waves fade out), the single k-point (0.25, 0.25), Gaussian smearing of 0.02 eV and a dipole correction. Each gas is one molecule in a box, at the same cutoff. Structures were converged on r²SCAN+rVV10's own forces, to 0.03 eV/Å unless a doubt says otherwise, by our optimiser, in which a learned potential only chooses the next point. Each energy is then a single point with a search for lower electronic states, magnetic ones included. The values in HSE06-D3(BJ), rev-vdW-DF2 and RPBE are such single points on r²SCAN+rVV10's structures, and not those methods' own minima or saddles. RPBE has no dispersion term, so can put a state that dispersion binds, as it does a large adsorbed molecule, far too high.", "search": "Paths were searched with the potential PET-MAD (PET-MAD-S 1.6, learned from r²SCAN without spin), with D3(BJ) added. From 2 choices of reacting atoms it relaxed 112 poses with the bonds half made, tried to climb from 19 of them to saddles, and drove the bonds from 10 other starts, and found 9 paths, repeats included. 2 of the lowest paths were then tried in DFT. The record gives one that runs downhill from the gas if there is one, and otherwise the lowest, preferring those without side reactions. Each saddle has a negative curvature in DFT, and was followed down on both sides. A lower path, or another reaction altogether, may exist. Any barrier between the gas and the path's start wasn't searched for in DFT.", "zero_point_terms": "They are harmonic, from the vibrations of 15 atoms at and around the reacting bonds, with all the others held. Each is for r²SCAN+rVV10's own states, and needn't suit a method whose value is between others."}, "known_errors": ["This sort of step missed our check against measurements. Against 3 measured activation energies of hydrides' and HCl's sticking on Si(001) and Ge(001), with zero-point terms added and the lowest of our mechanisms for each, r²SCAN+rVV10 was off by 0.33 eV on average (98% of their mean size), and too low in each. On the same structures the error was 0.26 eV (77%) in HSE06-D3(BJ), 0.21 eV (62%) in rev-vdW-DF2, 0.19 eV (57%) in RPBE. An apparent activation energy of sticking is only a rough measure of the saddle's energy from the gas.", "In 94 random steps of this kind, a second search with two to four times the tries found a path more than 0.1 eV lower, or one with no barrier, in 6, where barriers averaged 1.0 eV. Six slower ones hadn't ended, and neither search can find a mechanism that wasn't among its routes.", "On our structures, mostly of non-metals, VASP's single points repeated 133 of r²SCAN+rVV10's barriers to 0.008 eV on average (1% of their mean size), and 159 reaction energies to 0.012 eV (1%). A finer k-mesh moved such values by under 0.01 eV on average (under 1%), and by 0.17 eV at most.", "Energies are electronic ones, extrapolated to no smearing, with no zero-point, thermal or entropy terms and no spin–orbit coupling. They hold for this slab and coverage, and the slab's size wasn't varied for this case."], "reacting_bonds": {"site_and_mechanism": "Si₂H₅ goes to a surface Si atom and H to the other", "bonds_to_form": ["Si296–Si24", "H297–Si23"], "bonds_to_break": ["Si296–H297"]}, "outcome": "One saddle was found on the path.", "values": [{"quantity": "barrier", "definition": "The energy of the saddle less that of the path's start.", "eV": {"r²SCAN+rVV10": 0.08, "HSE06-D3(BJ)": 0.06, "rev-vdW-DF2": -0.06, "RPBE": 0.02}, "agreement": "The slab's 3 methods with dispersion disagree on the sign, and span 0.14 eV.", "zero_point_term_to_add_eV": {"r²SCAN+rVV10": -0.05}}, {"quantity": "saddle's energy from the gas", "definition": "The energy of the saddle less that of the reactants apart. It's negative where the saddle lies below the gas's level.", "eV": {"r²SCAN+rVV10": -0.32, "HSE06-D3(BJ)": -0.56, "rev-vdW-DF2": -0.52, "RPBE": 0.25}, "agreement": "The slab's 3 methods with dispersion agree on the sign, and span 0.24 eV, or 75% of r²SCAN+rVV10's value. RPBE, without dispersion, has the opposite sign to r²SCAN+rVV10.", "zero_point_term_to_add_eV": {"r²SCAN+rVV10": -0.03}}, {"quantity": "reverse barrier", "definition": "The energy of the saddle less that of the path's end.", "eV": {"r²SCAN+rVV10": 2.28, "HSE06-D3(BJ)": 2.25, "rev-vdW-DF2": 2.06, "RPBE": 2.16}, "agreement": "The slab's 3 methods with dispersion span 0.22 eV, or 10% of r²SCAN+rVV10's value.", "zero_point_term_to_add_eV": {"r²SCAN+rVV10": -0.08}}, {"quantity": "largest rise", "definition": "Each method's own largest rise from one state to a later one, between the reactants and the products, among the states that it calculated. In r²SCAN+rVV10 it's from the path's start to the saddle.", "eV": {"r²SCAN+rVV10": 0.08, "HSE06-D3(BJ)": 0.06, "rev-vdW-DF2": 0.0, "RPBE": 0.25}, "agreement": "The slab's 3 methods with dispersion span 0.08 eV.", "zero_point_term_to_add_eV": {"r²SCAN+rVV10": -0.05}}, {"quantity": "adsorption energy", "definition": "The energy of the path's start less that of the reactants apart. It's negative where the gas binds, before it reacts. Only places near the reacting sites were searched.", "eV": {"r²SCAN+rVV10": -0.4, "HSE06-D3(BJ)": -0.61, "rev-vdW-DF2": -0.46, "RPBE": 0.23}, "agreement": "The slab's 3 methods with dispersion agree on the sign, and span 0.21 eV, or 52% of r²SCAN+rVV10's value. RPBE, without dispersion, has the opposite sign to r²SCAN+rVV10.", "zero_point_term_to_add_eV": {"r²SCAN+rVV10": 0.01}}, {"quantity": "reaction energy", "definition": "The energy of the path's end less that of the reactants apart. It's negative where the step releases energy. The product is the minimum in which this path ends, and may not be the lowest.", "eV": {"r²SCAN+rVV10": -2.6, "HSE06-D3(BJ)": -2.8, "rev-vdW-DF2": -2.58, "RPBE": -1.91}, "agreement": "The slab's 3 methods with dispersion agree on the sign, and span 0.22 eV, or 8% of r²SCAN+rVV10's value. RPBE, without dispersion, has the same sign as r²SCAN+rVV10.", "zero_point_term_to_add_eV": {"r²SCAN+rVV10": 0.05}}, {"quantity": "reaction energy to the lowest product found", "definition": "The same equation's energy, to the lowest product of a separate search over sites and conformers, which a learned potential proposed and DFT relaxed. No path to that product was calculated. This case's series take this value. Its route or site, before it relaxed: Si₂H₅ goes to a surface Si atom and H to the other. In it Si23 is bonded to H297, Si55, Si54 and Si27; Si24 is bonded to Si296, Si55, Si56 and Si28; Si296 is bonded to H299, H298, Si295 and Si24; H297 is bonded to Si23.", "eV": {"r²SCAN+rVV10": -2.65, "HSE06-D3(BJ)": -2.84, "rev-vdW-DF2": -2.64, "RPBE": -2.05}, "agreement": "The slab's 3 methods with dispersion agree on the sign, and span 0.20 eV, or 8% of r²SCAN+rVV10's value. RPBE, without dispersion, has the same sign as r²SCAN+rVV10."}], "rate_constants": {"about": "log₁₀ of rates in s⁻¹ over one saddle at one site, by harmonic transition-state theory. Each takes its method's energies, and r²SCAN+rVV10's quantum vibrations of the atoms that the zero-point terms cover, with those under 50 cm⁻¹ raised to that. The spread is that of the methods with dispersion. It isn't the whole error, since tunnelling, other paths, anharmonic motion and the other atoms' entropy are left out. None is given where a barrier is too low for the theory, or from a molecule that the method binds by under 3kT. They haven't been checked against measurements, and aren't rates of growth or etching.", "tables": [{"of": "From the gas over the saddle. It's for a free site and an ideal gas at 1 Torr, and holds while adsorbed molecules mostly desorb again. None is given where they would mostly fill the site.", "rates": [{"celsius": 400, "log10_per_second": {"r²SCAN+rVV10": 4.5, "HSE06-D3(BJ)": null, "rev-vdW-DF2": null, "RPBE": 0.3}}, {"celsius": 600, "log10_per_second": {"r²SCAN+rVV10": 4.1, "HSE06-D3(BJ)": null, "rev-vdW-DF2": null, "RPBE": 0.8}}, {"celsius": 800, "log10_per_second": {"r²SCAN+rVV10": 3.9, "HSE06-D3(BJ)": null, "rev-vdW-DF2": null, "RPBE": 1.2}}, {"celsius": 1000, "log10_per_second": {"r²SCAN+rVV10": 3.8, "HSE06-D3(BJ)": null, "rev-vdW-DF2": 4.6, "RPBE": 1.5}}]}, {"of": "Backwards from the path's end over the saddle.", "rates": [{"celsius": 400, "log10_per_second": {"r²SCAN+rVV10": -3.1, "HSE06-D3(BJ)": -2.9, "rev-vdW-DF2": -1.5, "RPBE": -2.3}, "spread_in_decades": 1.6}, {"celsius": 600, "log10_per_second": {"r²SCAN+rVV10": 0.7, "HSE06-D3(BJ)": 0.9, "rev-vdW-DF2": 1.9, "RPBE": 1.4}, "spread_in_decades": 1.2}, {"celsius": 800, "log10_per_second": {"r²SCAN+rVV10": 3.1, "HSE06-D3(BJ)": 3.3, "rev-vdW-DF2": 4.1, "RPBE": 3.7}, "spread_in_decades": 1.0}, {"celsius": 1000, "log10_per_second": {"r²SCAN+rVV10": 4.8, "HSE06-D3(BJ)": 4.9, "rev-vdW-DF2": 5.6, "RPBE": 5.2}, "spread_in_decades": 0.8}]}]}, "states": {"about": "All of these are r²SCAN+rVV10's, unless a key names another method. An atom's number is its place in the cell, and a bonded neighbour is any atom within about 1.3 times the sum of the covalent radii, which at a saddle can be a mere contact. Energies count from the surface before the step, with any arriving gas far away. An imaginary wavenumber is from DFT's curvature along a direction that the optimiser's model gave, so its size is a lower limit. Stiff vibrations are the harmonic ones above 1300 cm⁻¹, of the atoms around the reacting bonds alone. Bader's charges are left out where their basins were doubtful, and on a slab with covalent bonds between like atoms, where their signs can mislead. Löwdin's are on another scale, and are too positive by the electrons that their orbitals miss, as their mean shows. Atoms' moments are Hirshfeld's. A slab's gap and edges are those of the whole thin slab at its k-points, surface states and underside included, so they aren't the material's own. Those points omit Γ, so they can overstate even the slab's gap, and serve only to compare states. Where a molecule has no bound empty level, its LUMO is a state of its box. The dipole is the whole cell's, and is positive where its positive end is on top.", "in_order": [{"state": "the surface before the step", "is": "a minimum", "bonded_neighbours_Å": {"Si23": "Si55 2.37, Si54 2.38, Si27 2.50", "Si24": "Si55 2.37, Si56 2.38, Si28 2.50"}, "loewdin_charges_e": {"Si23": 0.04, "Si24": 0.04, "mean of all atoms": 0.04}, "moments_muB": {"cell": 0.0, "Si24": -0.59, "Si23": 0.59}, "gap_eV": {"r²SCAN+rVV10": 1.2, "HSE06-D3(BJ)": 1.56}, "band_edges_from_the_vacuum_eV": {"r²SCAN+rVV10": {"highest_filled": -5.09, "lowest_empty": -3.89}, "HSE06-D3(BJ)": {"highest_filled": -5.27, "lowest_empty": -3.71}}, "dipole_e_Å": 0.45}, {"state": "the arriving gas", "is": "a molecule of Si₂H₆", "lengths_Å": {"Si296–H297": 1.48}, "stiff_vibrations_per_cm": [2209, 2214, 2215, 2216, 2224, 2225], "bonded_neighbours_Å": {"Si296": "H299 1.48, H298 1.48, H297 1.48, Si295 2.34", "H297": "Si296 1.48"}, "loewdin_charges_e": {"Si296": 0.4, "H297": -0.07, "mean of all atoms": 0.05}, "homo_lumo_gap_eV": {"r²SCAN+rVV10": 7.19, "HSE06-D3(BJ)": 7.45}}, {"state": "the path's start", "is": "a minimum", "energy_eV": -0.4, "lengths_Å": {"Si296–Si24": 3.38, "H297–Si23": 3.01, "Si296–H297": 1.49}, "stiff_vibrations_per_cm": [2164, 2175, 2181, 2187, 2196, 2208], "bonded_neighbours_Å": {"Si23": "Si55 2.37, Si54 2.39, Si27 2.50", "Si24": "Si55 2.37, Si56 2.38, Si28 2.49", "Si296": "H299 1.49, H297 1.49, H298 1.49, Si295 2.35", "H297": "Si296 1.49"}, "loewdin_charges_e": {"Si23": 0.03, "Si24": 0.04, "Si296": 0.37, "H297": -0.09, "mean of all atoms": 0.04}, "moments_muB": {"cell": 0.0, "Si23": 0.55, "Si24": -0.46}, "gap_eV": {"r²SCAN+rVV10": 1.15, "HSE06-D3(BJ)": 1.47}, "dipole_e_Å": 0.44}, {"state": "the saddle", "is": "a saddle", "energy_eV": -0.32, "lengths_Å": {"Si296–Si24": 3.04, "H297–Si23": 2.1, "Si296–H297": 1.56}, "angles_deg": {"H297–Si296–Si24": 66, "Si296–H297–Si23": 162}, "imaginary_wavenumber_per_cm": 253, "stiff_vibrations_per_cm": [1587, 2135, 2172, 2185, 2190, 2205], "bonded_neighbours_Å": {"Si23": "Si55 2.36, Si54 2.41, Si27 2.50", "Si24": "Si55 2.37, Si56 2.41, Si28 2.51", "Si296": "H299 1.49, H298 1.50, H297 1.56, Si295 2.33", "H297": "Si296 1.56"}, "loewdin_charges_e": {"Si23": 0.08, "Si24": 0.01, "Si296": 0.35, "H297": -0.09, "mean of all atoms": 0.04}, "moments_muB": {"cell": 0.0, "Si23": 0.3, "Si24": -0.27}, "gap_eV": {"r²SCAN+rVV10": 0.98, "HSE06-D3(BJ)": 1.23}, "dipole_e_Å": 0.43}, {"state": "the path's end", "is": "a minimum", "energy_eV": -2.6, "lengths_Å": {"Si296–Si24": 2.34, "H297–Si23": 1.49, "Si296–H297": 3.84}, "stiff_vibrations_per_cm": [2155, 2179, 2187, 2193, 2203, 2213], "bonded_neighbours_Å": {"Si23": "H297 1.49, Si55 2.38, Si54 2.40, Si27 2.51", "Si24": "Si296 2.34, Si55 2.39, Si56 2.41, Si28 2.49", "Si296": "H299 1.49, H298 1.49, Si295 2.32, Si24 2.34", "H297": "Si23 1.49"}, "loewdin_charges_e": {"Si23": 0.17, "Si24": 0.04, "Si296": 0.26, "H297": -0.05, "mean of all atoms": 0.04}, "gap_eV": {"r²SCAN+rVV10": 1.42, "HSE06-D3(BJ)": 1.86}, "dipole_e_Å": 0.5}]}, "structures": {"about": "Positions in Å of the reacting groups and the atoms that hold them, with the vacuum along +z. The slab is periodic in its plane, so two bonded atoms may be printed a cell apart. The minima and saddles are r²SCAN+rVV10's.", "the path's start": "Si23 7.70 10.65 13.70; Si24 11.52 10.67 13.66; Si27 7.75 13.15 13.56; Si28 11.48 13.16 13.55; Si54 5.76 9.87 12.55; Si55 9.60 9.83 12.54; Si56 13.46 9.87 12.55; Si295 10.88 8.28 16.02; Si296 10.46 10.43 16.86; H297 9.61 11.25 15.95; H298 9.73 10.32 18.16; H299 11.73 11.15 17.12; H300 12.26 8.15 15.49; H301 10.72 7.27 17.11; H302 9.92 7.92 14.94", "the saddle": "Si23 7.77 10.68 13.66; Si24 11.45 10.66 13.74; Si27 7.75 13.17 13.54; Si28 11.47 13.16 13.55; Si54 5.77 9.87 12.59; Si55 9.62 9.83 12.49; Si56 13.42 9.88 12.59; Si295 10.82 8.12 15.99; Si296 10.07 10.28 16.43; H297 9.11 10.72 15.28; H298 9.04 10.24 17.51; H299 11.10 11.24 16.89; H300 12.27 8.10 15.69; H301 10.54 7.14 17.08; H302 10.07 7.66 14.78", "the path's end": "Si23 7.71 10.64 13.74; Si24 11.51 10.70 13.75; Si27 7.75 13.14 13.57; Si28 11.47 13.18 13.52; Si54 5.77 9.88 12.56; Si55 9.62 9.86 12.54; Si56 13.45 9.89 12.58; Si295 11.42 7.99 16.32; Si296 11.45 10.29 16.05; H297 7.71 10.15 15.15; H298 10.22 10.95 16.60; H299 12.64 10.93 16.68; H300 12.66 7.48 15.68; H301 11.36 7.49 17.72; H302 10.25 7.48 15.57"}, "run_times": ["relaxations with the learned potential PET-MAD and D3(BJ) (294 atoms): 71 s on 8 vCPUs (AMD EPYC).", "r²SCAN+rVV10 relaxation in our DFT code, with the learned potential PET-MAD choosing the steps, 11 runs (294 to 302 atoms): 147 to 1,146 s each on 16 vCPUs (AMD EPYC, Intel Xeon).", "a run of our DFT code that needed more memory, 10 runs (294 to 302 atoms): 165 to 552 s each on 16 vCPUs (AMD EPYC, AMD EPYC 9755, Intel Xeon).", "r²SCAN+rVV10 single point in our DFT code, with a search for lower electronic states, 7 runs (294 to 302 atoms): 301 to 699 s each on 32 vCPUs (AMD EPYC, Intel Xeon).", "search for the step's paths with the learned potential PET-MAD and D3(BJ) (302 atoms): 4,508 s on 16 vCPUs (Intel Xeon).", "r²SCAN+rVV10 relaxation of a molecule in our DFT code, with the learned potential PET-MAD choosing the steps (8 atoms): 16 s on 8 vCPUs (AMD EPYC).", "r²SCAN+rVV10 single point of a molecule in our DFT code, with a search for lower electronic states (8 atoms): 25 s on 8 vCPUs (AMD EPYC).", "r²SCAN+rVV10 search for saddles and their ends in our DFT code, with the learned potential PET-MAD choosing the steps (302 atoms): 25,618 s on 16 vCPUs (AMD EPYC).", "r²SCAN+rVV10 single point in our DFT code, with a search for lower electronic states, 7 runs (302 atoms): 373 to 945 s each on 16 vCPUs (AMD EPYC, AMD EPYC 9755, Intel Xeon).", "search for the lowest product with the learned potential PET-MAD and D3(BJ) (302 atoms): 676 s on 16 vCPUs (Intel Xeon).", "rev-vdW-DF2 single point in our DFT code, with a search for lower electronic states, 2 runs (294 to 302 atoms): 139 to 193 s each on 32 vCPUs (AMD EPYC).", "RPBE single point in our DFT code, with a search for lower electronic states, 2 runs (294 to 302 atoms): 296 to 390 s each on 16 vCPUs (AMD EPYC, AMD EPYC 9755).", "HSE06-D3(BJ) single point in our DFT code, with a search for lower electronic states (302 atoms): 49 s on one H100.", "ωB97M-V single point in our DFT code, with a search for lower electronic states (302 atoms): 227 s on one H100.", "rev-vdW-DF2 single point of a molecule in our DFT code, with a search for lower electronic states (8 atoms): 11 s on 8 vCPUs (AMD EPYC).", "RPBE single point of a molecule in our DFT code, with a search for lower electronic states (8 atoms): 6 s on 8 vCPUs (AMD EPYC).", "HSE06-D3(BJ) single point of a molecule in our DFT code, with a search for lower electronic states (8 atoms): 13 s on 8 vCPUs (AMD EPYC).", "HSE06-D3(BJ) single point in our DFT code, with a search for lower electronic states (294 atoms): 47 s on one H200.", "rev-vdW-DF2 single points on 3 structures in our DFT code, with a search for lower electronic states (302 atoms): 712 s on 32 vCPUs (AMD EPYC).", "RPBE single points on 3 structures in our DFT code, with a search for lower electronic states (302 atoms): 1,663 s on 16 vCPUs (Intel Xeon).", "HSE06-D3(BJ) single points on 3 structures in our DFT code, with a search for lower electronic states (302 atoms): 152 s on one H200.", "r²SCAN+rVV10 force constants by finite differences in our DFT code, 4 runs (294 to 302 atoms): 4,461 to 14,134 s each on 16 vCPUs (AMD EPYC, Intel Xeon).", "r²SCAN+rVV10 force constants by finite differences in our DFT code (8 atoms): 80 s on 8 vCPUs (AMD EPYC)."]}